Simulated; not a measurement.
{"what": "The least recoil energy that knocks Hf(OH₂) off a surface, as in sputtering and in the ion step of plasma atomic layer etching", "surface": "amorphous HfO₂ with 6.7 OH per nm², then modified (added HF: 8 in the cell, or 6.7 per nm²)", "kick": "It's given to the group Hf(OH₂), led by its Hf, along the outward normal. All its atoms get the same velocity, whereas a real collision usually hits one. Of a recoil of the Hf alone, only 91% would be the motion of the group as a whole, so its threshold could be quite different.", "series": "Other records change the material, its ending, the modifier, its coverage, the kicked atoms or the angle.", "method": "Born–Oppenheimer molecular dynamics in plane-wave PAW DFT, with r²SCAN in VASP, a cutoff of 400 eV and no dipole correction. It has Γ alone, Gaussian smearing of 0.08 eV, whose free energy it follows, and the PAW files F, H, Hf_pv and O.", "search": "The kicked atoms are given one common velocity, and the rest start still, at 0 K. Velocity Verlet moves them on VASP's forces, with no thermostat and a time step that keeps each move under about 0.1 Å. As bonds stretch, the electrons are solved again from spin-polarised starts, and a lower state is taken. A trial near the threshold then goes back to about where that state became the lower. The energy that it still gains is added to the outward motion of the kicked atoms and their ligands. A trial ends once the leading atom has turned back, or has come clear, with whatever it carries, by 2.5 Å more than the covalent radii's sum and at least 4 Å, or by 0.8 Å less once it's over the whole slab and pulled by under 0.2 eV/Å. One that does neither in 1.6 ps or 700 steps, or that nears the slab's next image, counts as not leaving. One that is clear counts as leaving if it has energy to spare. That is its kinetic energy along the normal, less the binding that remains and the numerical drift of the total energy, of which a hot molecule, or one with atoms that weren't kicked, is charged only its rise's share. The binding comes from the slab and the fragment calculated apart, each neutral and as it stands. Kicks are tried until one that takes it off and one that doesn't lie within 6%. That assumes that a stronger kick never does less, which can fail where the atom runs into others or can take them with it. Where that seemed likely, a weaker kick was tried too.", "limits": "This is one site and one direction, and counts only the first flight. What leaves is taken to be neutral, and the electrons stay in their lowest state that was found. Their total spin is free to change, which a real flight may be too quick for, and would then cost more. There are no vibrations, which would spread the threshold, and no spin–orbit coupling, which would lower it for a heavy open-shell atom. It isn't the ion energy at which sputtering begins, since an ion passes on only part of its energy, and that has to be turned outwards.", "check_against_measurements": "Three thresholds in r²SCAN were checked against electron-beam damage. A threshold's largest part is the energy to free an atom, which was checked by 24 elements' cohesive energies, without zero-point or spin–orbit terms. In r²SCAN those are a mean of 0.36 eV (6%) off, and the differences between elements 0.51 eV (25%), of which 94% have the right sign. The three thresholds meet the marks that were set beforehand, and those differences miss theirs, of 20%. Neither check has a surface of this sort, so it's unchecked.", "slab": "Hf₂₈F₈H₂₂O₆₃, over 119 Å². The slab was cut from a glass that the learned potential PET-MAD-S 1.6 quenched from the melt, and that r²SCAN+rVV10 relaxed to zero stress. Its lower part is held, and carries three split water molecules. That potential placed the water, and annealed the slab, and r²SCAN+rVV10 then chose among several forms. Of the surface before its modification: This is one patch of 1.2 nm² of one glass, whose sites differ from each other and from other patches'. The modified layer is the lowest, in r²SCAN+rVV10 in our DFT code, of those that learned potentials proposed after 10,767 trial structures. A plasma leaves a layer that is less ordered, and often thicker. Its lattice is r²SCAN+rVV10's, from our DFT code. Its free atoms were relaxed in r²SCAN in VASP, to a largest force of 0.04 eV/Å.", "the_kicked_atoms": {"about": "In r²SCAN, before the kick. Bonds are judged by distance, up to 1.25 times the covalent radii's sum, but none is counted between a compound's cations, and only one for an H on a non-metal. Bader's charges scatter by about 0.1 e between like atoms.", "kicked_mass_Da": 196.5, "depth_of_the_Hf_under_the_highest_atom_Å": 3.46, "bonds_to_the_rest_Å": {"Hf–O": [2.07, 2.08, 2.12, 2.19], "Hf–F": [2.08, 2.11]}, "bonds_within_the_group_Å": {"Hf–O": [2.1], "O–H": [0.99, 1.05]}, "in_the_way": "Going straight, a kicked Hf would pass 1.73 Å from O 80. They're 2.12 Å apart at rest, and their covalent radii sum to 2.41. That atom is carried off too.", "Bader_charges_e": {"the_kicked_Hf": 2.69, "the_whole_group": 2.73, "mean_of_the_atoms_that_hold_it": {"F": -0.74, "O": -1.3}}, "the_slab's_gap_on_these_k_points_eV": 4.48}, "frozen_removal_energy": {"about": "The energy to take the kicked atoms far away with every atom frozen, theirs and the slab's, as single points on the r²SCAN structure. The slab and the free atoms are each neutral, and each the lowest that a few starting spins led to. The other methods start from r²SCAN's electronic states, and only rVV10 has long-range dispersion. Nothing relaxes, so it's more than a desorption energy.", "eV": {"r²SCAN": 26.61, "r²SCAN+rVV10": 27.04, "PBEsol": 26.14, "RPBE": 23.38, "HSE06": 27.07}, "the_methods": "agree that it costs energy", "spread_eV": 3.69, "spread_%_of_r²SCAN's": 13.9, "moments_in_r²SCAN_μB": {"free Hf(OH₂)": 2, "the slab that is left": 4.0}}, "trials_in_r²SCAN": [{"kick_eV": 16.74, "outcome": "the Hf turned back", "after_fs": 407, "steps_calculated": 486, "highest_rise_of_the_group's_centre_Å": 4.13, "drift_of_the_total_energy_%_of_the_kick": 15.4}, {"kick_eV": 19.69, "outcome": "HfF(OH)₃ hadn't come clear when the time ran out, though any bonds to the slab were stretched far or broken", "after_fs": 529, "steps_calculated": 701, "highest_rise_of_the_group's_centre_Å": 7.99, "drift_of_the_total_energy_%_of_the_kick": 14.9}, {"kick_eV": 20.36, "outcome": "HfF(OH)₃ leaves", "others_that_flew_clear_and_were_taken_out": ["HF, with 0.09 eV along the normal"], "after_fs": 417, "steps_calculated": 541, "highest_rise_of_the_group's_centre_Å": 7.71, "binding_that_remains_eV": 0.0, "spare_eV": 1.85, "drift_of_the_total_energy_%_of_the_kick": 12.8}, {"kick_eV": 21.06, "outcome": "HfF(OH)₃(FH) leaves, and is so stretched that it may come apart", "after_fs": 289, "steps_calculated": 325, "highest_rise_of_the_group's_centre_Å": 6.36, "kinetic_energy_along_the_normal_eV": 3.7, "binding_that_remains_eV": 0.09, "spare_eV": 3.31, "drift_of_the_total_energy_%_of_the_kick": 6.7}, {"kick_eV": 22.53, "outcome": "HfFO(OH)(OH₂)(FH) leaves", "after_fs": 305, "steps_calculated": 341, "highest_rise_of_the_group's_centre_Å": 7.33, "kinetic_energy_along_the_normal_eV": 4.97, "binding_that_remains_eV": 0.04, "spare_eV": 4.55, "drift_of_the_total_energy_%_of_the_kick": 7.1}, {"kick_eV": 37.55, "outcome": "HfF(OH)₂ leaves", "kicked_atoms_that_the_Hf_left_behind": ["H"], "after_fs": 215, "steps_calculated": 257, "highest_rise_of_the_group's_centre_Å": 9.09, "kinetic_energy_along_the_normal_eV": 17.49, "binding_that_remains_eV": 0.27, "spare_eV": 17.06, "gained_by_changes_of_spin_state_eV": 0.03, "drift_of_the_total_energy_%_of_the_kick": 1.1}], "the_slowest_flight_that_left": {"about": "In r²SCAN, after the kick of 20.36 eV. The rise, the kinetic energy and the pull are along the normal, for the centre of mass of the kicked atoms with any ligands that hung on them, less any that have broken away. Their moment is that within the PAW spheres, which hold only part of it.", "columns": ["fs", "rise_Å", "kinetic_energy_eV", "the_cell's_potential_energy_eV", "pull_back_eV_per_Å", "moment_μB"], "rows": [[11.8, 0.52, 18.33, 1.72, 6.59, 0.0], [23.8, 1.0, 15.06, 3.44, 6.76, 0.0], [38.26, 1.52, 11.37, 5.83, 7.89, 0.0], [54.06, 2.01, 8.17, 8.56, 6.66, 0.0], [73.22, 2.5, 5.61, 9.06, 6.5, 0.0], [96.58, 3.01, 4.08, 9.88, 1.46, 0.0], [122.5, 3.52, 4.16, 11.76, -0.67, 0.0], [148.68, 4.01, 3.3, 11.89, -1.65, 0.0], [178.61, 4.5, 2.16, 12.08, 4.24, 0.0], [218.03, 5.0, 1.36, 13.21, -0.11, 0.0], [257.37, 5.51, 2.58, 10.7, -1.59, 0.0], [290.75, 6.01, 2.14, 11.98, 0.94, 0.0], [325.48, 6.51, 2.17, 11.0, -1.23, 0.0], [363.3, 7.01, 1.86, 12.68, -6.92, 0.0], [401.59, 7.51, 1.48, 13.37, -5.19, 0.0]], "as_HfF(OH)₃_comes_clear": {"angle_from_the_normal_deg": 27, "kinetic_energy_of_its_sideways_motion_eV": 0.61, "kinetic_energy_of_its_rotation_and_vibration_eV": 1.52, "kinetic_energy_of_the_slab_eV": 4.38, "largest_move_of_an_atom_of_the_slab_Å": 3.02}}, "tests_of_the_method": {"The frozen removal energy in r²SCAN on a shifted 2×2 mesh": {"eV": 26.62, "difference_eV": 0.02, "difference_%": 0.1}}, "structure": {"about": "In Å, with atoms counted from 0.", "cell": [[11.045, 0.0, 0.0], [-0.301, 10.819, 0.0], [0.0, 0.0, 27.5]], "symbols": ["O", "O", "O", "Hf", "Hf", "O", "O", "O", "Hf", "O", "Hf", "Hf", "O", "O", "O", "O", "O", "Hf", "O", "Hf", "Hf", "O", "O", "O", "O", "O", "O", "Hf", "O", "O", "Hf", "O", "Hf", "Hf", "O", "Hf", "O", "O", "O", "Hf", "O", "H", "H", "O", "H", "H", "O", "H", "H", "O", "Hf", "O", "O", "O", "O", "O", "Hf", "Hf", "O", "O", "Hf", "O", "O", "Hf", "O", "O", "O", "O", "Hf", "O", "Hf", "O", "Hf", "O", "O", "O", "O", "Hf", "O", "Hf", "O", "Hf", "Hf", "O", "O", "O", "O", "Hf", "O", "O", "O", "O", "Hf", "O", "O", "O", "O", "H", "H", "H", "H", "H", "H", "F", "H", "F", "H", "H", "F", "F", "H", "H", "H", "H", "F", "H", "F", "H", "F", "F", "H"], "positions": [[4.261, 1.958, 4.916], [9.528, 8.735, 4.066], [10.165, 4.413, 4.75], [1.026, 4.792, 4.981], [-0.088, 9.996, 4.558], [4.146, 7.474, 2.655], [6.901, 8.256, 4.61], [1.971, 3.436, 3.627], [3.057, 7.979, 4.209], [5.046, 4.194, 6.951], [2.333, 1.742, 4.914], [5.618, 2.347, 6.356], [9.872, 0.572, 5.287], [7.57, 2.533, 5.751], [1.544, 9.102, 3.87], [0.983, 5.385, 6.872], [2.018, 6.307, 4.3], [8.725, 8.243, 5.782], [9.403, 6.454, 6.39], [8.717, 4.309, 6.109], [5.617, 9.168, 6.042], [10.53, 9.066, 6.431], [4.279, 2.08, 8.061], [5.564, 0.263, 6.567], [1.72, 0.124, 5.932], [3.958, 7.954, 6.117], [6.887, 7.56, 6.973], [8.797, 1.012, 6.78], [7.66, 9.826, 6.836], [9.74, 2.813, 7.216], [-0.152, 6.857, 7.828], [7.726, 4.499, 7.956], [0.732, 10.249, 7.7], [0.517, 3.438, 7.92], [1.548, 3.061, 6.13], [6.206, 5.764, 7.69], [1.466, 8.172, 7.661], [6.846, 1.814, 8.203], [5.192, 9.052, 8.168], [3.387, 7.977, 8.179], [6.962, 5.309, 5.578], [6.879, 6.044, 4.958], [6.892, 8.544, 3.691], [1.034, 0.885, 3.479], [0.503, 1.544, 3.021], [2.618, 3.776, 3.006], [4.565, 9.685, 4.312], [4.377, 10.627, 4.22], [3.936, 6.808, 2.0], [4.195, 6.094, 8.356], [4.011, 3.99, 8.715], [9.392, 8.094, 8.788], [9.997, 0.183, 8.197], [10.376, 5.037, 8.663], [5.553, 4.097, 9.985], [2.822, 10.113, 8.506], [5.275, 0.329, 8.661], [7.382, 8.673, 8.774], [1.037, 1.459, 8.383], [3.724, 2.733, 11.713], [7.376, 3.065, 9.682], [0.016, 3.091, 10.217], [0.399, 6.927, 9.983], [4.915, 4.409, 12.058], [6.762, 6.83, 9.421], [0.451, 9.87, 9.706], [4.292, 0.393, 10.432], [6.724, 10.446, 9.525], [10.73, 1.047, 9.92], [8.182, 4.705, 10.597], [10.164, 5.043, 10.671], [8.831, 1.764, 10.164], [2.342, 10.007, 10.537], [2.128, 3.828, 9.161], [6.465, 1.757, 11.055], [7.899, 8.691, 10.845], [3.013, 8.07, 10.209], [10.06, 8.549, 10.817], [4.048, 5.039, 13.868], [7.385, 6.602, 11.367], [5.624, 2.834, 13.285], [7.917, 0.199, 11.258], [4.863, 1.088, 12.279], [1.529, 1.07, 11.216], [9.609, 10.534, 11.236], [6.079, 10.454, 12.591], [0.827, 5.09, 11.783], [1.838, 3.395, 11.254], [9.399, 6.723, 11.52], [3.204, 5.093, 11.11], [-1.461, 10.999, 14.652], [0.998, 8.658, 11.86], [1.971, 6.726, 11.364], [1.044, 10.767, 13.668], [-1.308, 3.856, 12.612], [9.668, 8.664, 13.135], [2.967, 3.21, 15.174], [2.162, 3.102, 14.629], [6.0, 9.552, 12.937], [-2.034, 11.559, 14.065], [1.013, 9.018, 12.771], [1.043, 11.653, 12.171], [-0.476, 3.59, 13.05], [8.475, 1.406, 12.897], [3.487, 2.406, 14.95], [3.941, 0.999, 14.076], [1.903, 11.024, 14.054], [6.563, 2.888, 13.507], [2.497, 6.986, 13.238], [5.277, 6.443, 11.614], [3.638, 4.305, 14.499], [3.474, 5.84, 13.848], [-1.383, 9.499, 13.652], [-1.874, 10.97, 15.522], [3.567, -0.732, 12.387], [-1.892, 3.07, 12.63], [1.199, 2.905, 13.117], [0.31, 11.035, 14.254], [6.818, 4.984, 12.654], [7.22, 7.568, 13.113], [8.831, 8.192, 13.339]], "held_atoms": [0, 1, 2, 3, 4, 5, 6, 7, 8, 9, 10, 11, 12, 13, 14, 15, 16, 17, 18, 19, 20, 21, 22, 23, 24, 25, 26, 27, 28, 29, 30, 31, 32, 33, 34, 35, 36, 37, 38, 39, 40, 41, 42, 43, 44, 45, 46, 47, 48], "kicked_atoms": [63, 78, 110, 111], "direction_of_the_kick": [0, 0, 1], "moves_of_over_0.2_Å_by_the_end_of_the_trial_at_20.36_eV": {"O 54": [0.21, 0.24, -0.45], "O 59": [0.94, -1.16, 2.11], "Hf 60": [0.05, 0.19, -0.04], "O 61": [0.09, 0.05, -0.18], "O 62": [0.22, -0.12, -0.04], "Hf 63": [-0.98, -2.22, 7.85], "O 64": [0.21, 0.01, 0.03], "O 66": [-0.09, -0.21, -0.13], "O 69": [0.11, -0.08, 0.3], "Hf 72": [-0.06, -0.2, -0.08], "O 73": [0.08, -0.14, -0.23], "O 76": [0.19, -0.09, -0.03], "O 78": [1.18, -1.49, 6.43], "O 80": [-3.53, -0.42, 7.26], "Hf 82": [0.21, -0.34, -0.22], "O 84": [0.19, 0.09, 0.09], "O 85": [0.04, -0.31, -0.14], "O 86": [0.17, -0.29, -0.01], "Hf 87": [0.2, 0.06, -0.47], "O 89": [0.16, -0.16, -0.51], "O 90": [-0.33, 0.01, -0.12], "O 91": [0.04, -0.25, 0.0], "Hf 92": [0.3, -0.26, -0.08], "O 93": [-0.42, 1.33, -0.08], "O 94": [0.42, -0.53, -0.11], "O 96": [1.11, -0.43, 2.97], "H 97": [1.68, -1.16, -0.15], "H 98": [0.18, -0.38, -0.31], "H 99": [-0.35, 0.0, -0.13], "H 100": [-0.02, -0.38, 0.03], "H 101": [-0.05, 0.31, -0.09], "H 102": [0.23, -0.39, 0.17], "H 104": [4.0, -5.95, 3.43], "F 105": [2.79, -5.1, 4.05], "H 106": [-0.54, 0.59, -0.06], "H 107": [-4.94, 0.24, 7.48], "F 108": [0.0, -0.44, -0.14], "F 109": [0.55, -0.58, 0.38], "H 110": [-0.06, -1.23, 3.13], "H 111": [1.28, -1.68, 7.04], "H 113": [-0.28, -0.03, -0.1], "F 114": [-0.21, -0.01, 0.08], "H 115": [0.32, -0.45, -0.11], "F 116": [2.57, -0.51, -1.49], "H 117": [-0.47, 0.72, -0.18], "F 118": [-2.92, -4.48, 8.3], "F 119": [0.09, 0.2, -0.06], "H 120": [0.22, 0.01, 0.07]}}, "run_times": ["r²SCAN relaxation in VASP (121 atoms): 866 s on 32 vCPUs (AMD EPYC).", "single point in VASP (r²SCAN), 8 runs (111 to 121 atoms): 73 to 2,247 s each on 32 vCPUs (AMD EPYC).", "single points of a free atom or molecule in VASP, in several spin states (r²SCAN), 5 runs (4 to 10 atoms): 191 to 708 s each on 16 vCPUs (AMD EPYC, Intel Xeon).", "a leg of a r²SCAN trajectory in VASP, 38 runs (121 atoms): 614 to 5,433 s each on 32 vCPUs (AMD EPYC, Intel Xeon).", "single points in VASP (r²SCAN, r²SCAN+rVV10, PBEsol, RPBE), 2 runs (117 to 121 atoms): 216 to 1,044 s each on 32 vCPUs (AMD EPYC).", "single points of a free atom or molecule in VASP, in several spin states (r²SCAN, r²SCAN+rVV10, PBEsol, RPBE) (4 atoms): 205 s on 16 vCPUs (Intel Xeon).", "r²SCAN single point in VASP, with Bader's charges by critic2 (121 atoms): 170 s on 32 vCPUs (AMD EPYC).", "single points in VASP (r²SCAN, HSE06), 2 runs (117 to 121 atoms): 817 to 3,292 s each on 32 vCPUs (AMD EPYC, Intel Xeon).", "single points of a free atom or molecule in VASP, in several spin states (r²SCAN, HSE06) (4 atoms): 351 s on 16 vCPUs (Intel Xeon)."]}